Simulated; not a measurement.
{"formula": "C4H8N2O6U", "space_group": "C2/c", "property": "spin–orbit splittings at the band edges", "method": {"name": "r²SCAN with spin–orbit coupling", "program": "dft", "known_error": "In our tests on 11 semiconductors with no atom heavier than tellurium, r²SCAN's split-off energies were typically 5% under the measured ones (in Carrier and Wei, arXiv:cond-mat/0403409), while its gaps are usually too narrow, and its spin splittings have had only one test against measurement (Sakano et al., arXiv:1205.3005)."}, "notes": ["The bands, and so the gap, were made self-consistent with spin–orbit coupling, with no atom moved.", "The crystal has an inversion, which with time reversal keeps every level twofold, so no band's spins are split.", "Coordinates of k are in the reciprocal axes of the conventional cell.", "The remaining notes are on the crystal's structure and ground state.", "The gap in r²SCAN+rVV10 is typically 20 to 30% too narrow, by our tests.", "With spin–orbit coupling a gap in r²SCAN+rVV10 is usually too narrow, so it needn't be nearer the real one than the gap without."], "structure": {"cell": {"a": 12.779, "b": 7.357, "c": 8.92, "beta": 103.95}, "sites": [["N", "8f", 0.2018, 0.0314, 0.3039], ["H", "8f", 0.0961, 0.5447, 0.1735], ["H", "8f", 0.1006, 0.3555, 0.2988], ["H", "8f", 0.1225, 0.4225, 0.8762], ["H", "8f", 0.241, 0.0939, 0.4037], ["U", "4a", 0, 0, 0], ["C", "8f", 0.1362, 0.4875, 0.2852], ["C", "8f", 0.2461, 0.0336, 0.6975], ["O", "8f", 0.0384, 0.2332, 1.0065], ["O", "8f", 0.0935, 0.0208, 0.2826], ["O", "8f", 0.1849, 0.1098, 0.5799]], "relaxed_in": "r²SCAN+rVV10", "starting_structure": "a measured one from the Crystallography Open Database"}, "values": {"r²SCAN_gap_without_the_coupling_eV": 1.65, "r²SCAN_gap_with_the_coupling_eV": 1.46, "valence_top_at": "zone-boundary point k = (1, 0, 0)", "conduction_bottom_at": "zone-boundary point k = (1, 0, 0)", "valence_spin_splitting_meV": 0, "valence_spin_splitting_coefficient_α_eV_Å": 0, "conduction_spin_splitting_meV": 0, "conduction_spin_splitting_coefficient_α_eV_Å": 0}, "ground_state": {"method": "r²SCAN+rVV10", "program": "dft", "energy_above_hull_meV_per_atom": 283, "magnetic_order": "none"}, "notes_on_the_results": {"notes": ["Without the coupling, the conduction edge at the zone-boundary point k = (1, 0, 0) has three levels within 83 meV. With it, the second pair of levels there lies 85 meV higher than the first, and the third 142 meV higher. The closest fit to one threefold level has a split-off energy of 95 meV. That doesn't count as a value, since they may be unrelated f levels of U.", "Without the coupling, the valence edge isn't a threefold level that lies clear of the other bands, so it gets no split-off energy."]}, "run_times": {"this_property": ["r²SCAN single point (42 atoms, 3×3×3 k-mesh): 32 s on 4 vCPUs (AMD EPYC).", "r²SCAN single point (42 atoms, 100 k-points): 21 s on 16 vCPUs (AMD EPYC).", "r²SCAN single point with band energies, 2 runs (42 atoms, 3×3×3 k-mesh): 12 s (bands at 17 k-points) and 19 s (bands at 77 k-points) on 16 vCPUs (AMD EPYC).", "r²SCAN+SOC single point with band energies (42 atoms, 3×3×3 k-mesh, with a search for the band edges over many further k-points): 9.1 min on 16 vCPUs (AMD EPYC).", "Together these used 2.7 vCPU-hours."]}}